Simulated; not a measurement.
{"formula": "Tb", "space_group": "P6_3/mmc", "property": "the elastic constants, and the bulk, shear and Young's moduli", "method": {"name": "small strains, starting from the crystal as relaxed in revPBE+D3", "program": "our DFT code", "run_in": "revPBE+D3", "as_run": ["Our DFT code strained the relaxed crystal, in revPBE+D3."], "in_general": "The cell is strained slightly along each independent direction, its atoms are relaxed, and the elastic constants are read from the stresses, in the ground state's own method and magnetic order. The moduli are Hill's means for a dense polycrystal at 0 K. They say how a perfect crystal gives at first, and nothing of when it yields or breaks. Our DFT code, VASP or ABINIT gives the forces and stresses, and our own scripts fit the constants to them. Outside our DFT code they also relax the atoms, and they correct VASP's stress for its cutoff.", "caveats": ["Our PAW files hold the 4f electrons of Tb in the core, as those of a trivalent ion, so its 4f moments and levels are left out unless a method treats that shell by name."]}, "notes": ["Our DFT code strained the relaxed crystal, in revPBE+D3."], "structure": {"cell": {"a": 3.569, "c": 5.6}, "sites": [["Tb", "2c", "1/3", "2/3", 0.25]], "relaxed_in": "revPBE+D3", "starting_structure": "a measured one from the Crystallography Open Database"}, "values": {"bulk_modulus_in_GPa": 40, "shear_modulus_in_GPa": 25, "Young's_modulus_in_GPa": 63}, "notes_on_the_results": {"notes": ["Elastic constants in GPa (atoms relaxed under strains of about 2%, x along a and y in the plane of a and b): C₁₁ = 72.5, C₁₂ = 20.8, C₁₃ = 22.1, C₃₃ = 86.5, C₄₄ = 22.8.", "A polycrystal, by Hill's mean: bulk modulus 40.0 GPa, shear modulus 25.3 GPa, Young's modulus 62.6 GPa, Poisson's ratio 0.24."]}, "run_times": {"this_calculation": ["Our DFT code, revPBE+D3 relaxation in a fixed cell for the elastic constants, 2 runs (2 atoms, 7,935 k-points, 1 step): 8 to 10 s each on 4 vCPUs (Intel Xeon).", "Our DFT code, revPBE+D3 relaxation in a fixed cell for the elastic constants, 2 runs (2 atoms, 7,935 k-points, 3 steps): 10 to 11 s each on 16 vCPUs (AMD EPYC).", "Together these used 6.8 vCPU-minutes."]}}